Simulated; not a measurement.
{"material": "amorphous Hf₀.₆Zr₀.₄O₂ on monolayer MoS₂", "family": "amorphous insulators on monolayer channels", "design": {"channel": "MoS2", "host": "Hf", "guest": "Zr", "share": 0.4, "nitrogen": 0}, "what": "one periodic stack of amorphous Hf₀.₆Zr₀.₄O₂ and monolayer MoS₂, with two interfaces", "formula": "Hf21Mo12Zr14H8O74S24", "method": "A stack is periodic, with one perfect trigonal prismatic sheet of 12 formula units between the two faces of a film of the insulator. The film was melted and quenched alone by the learned potential PET-MAD, with every mass set to 25 u, and four hydrogens on each face, which extra anions balance (two H₂O in an oxide). Restraints kept it within 21 Å, the anions apart, and each hydrogen on an anion near its face. That potential, with D3's dispersion, laid the sheet on the film and set the stack's height. Then r²SCAN+rVV10 relaxed its atoms for up to about eight steps at Γ, and r²SCAN at one other k-point lined up the sheet and the film's middle by the potentials at their atoms. The insulator's edges are medians over 6 cells of the glass alone, which PET-MAD quenched and r²SCAN relaxed. They are from PBE0 with 1/ε∞ of exact exchange, in one snapshot of PET-MAD's zero-point and 300 K vibrations. The sheet is cut from the 2H crystal, as r²SCAN+rVV10 relaxes that. Its edges are the free sheet's in HSE06, each moved as spin–orbit coupling moves r²SCAN's. The code is our DFT code, but for the crystal, the spin–orbit shifts and the glass's ε∞, which are VASP's.", "check_against_measurements": {"summary": "This method failed its check, against 20 barriers for holes by photoemission on MoS₂ and WS₂ of one or more layers. A change of insulator was 1.31 eV off (root mean square), where 0.5 was allowed and predicting no change gives 1.28. The values were 1.0 eV off, and the worst, one each of TiO₂ and ZnO, 2.5 eV. Three changes of channel on silica were 0.95 eV off, against 0.57. Six conduction edges by internal photoemission were from 0.4 eV too low to 1.4 eV too high. These figures are from before hydrogen was tethered to the anions in the melt. The channel's gap, which the barrier for electrons subtracts, is unchecked, as are the density, the permittivity and the bonds.", "properties": {}}, "caveats": ["The barriers rest on the dipoles of the film's faces, which the potential and the assumed amount of hydrogen set, and the standard errors leave that out. The potential feels no long-range field, and nothing keeps a film unpolarised. So a stack's barriers are for the film's middle, between faces whose own can differ by 2 eV. An insulator that is grown on a sheet may meet it quite differently, and its screening of the sheet's gap isn't included.", "A stack has a gap if r²SCAN gives it over 0.3 eV at its one k-point. The others are averaged in, and the mean is unsound if they are the majority.", "By our own rule, a cell is partly crystallised if its cations' strongest Bragg peak is over half a perfect crystal's. Glassy ones have 0.15 to 0.4 of it, and some lie between.", "The hybrid's gaps of these glasses can miss those of real films by about 2 eV either way. Silica's is 9.9 eV against a measured 8.9 (Afanas'ev and Stesmans, 2000).", "The quick quench leaves defects in some films, such as molecules of water, or silicon with under four anions."], "against_photoemission": "This very pair wasn't compared. In the check's Hf₀.₆₄Al₀.₃₆O₁.₈₂ on multilayer MoS₂, the barrier for holes is 0.34 eV below one group's measured value. In the check's HfO₂ on multilayer MoS₂, the barrier for holes is 0.19 eV above the median of 2 series of measurements (whose values span 0.2 eV). This design may miss by another amount.", "this_stack": {"electron_barrier_ev": 2.353, "hole_barrier_ev": 1.356, "r2scan_gap_at_one_k_point_ev": 2.062}, "mean_of_all_stacks": {"electron_barrier_ev": 2.072, "hole_barrier_ev": 1.637, "percent_with_a_gap": 100.0}, "partly_crystallised": false, "strongest_bragg_peak_of_the_cations": 0.269, "closest_pair_across_without_hydrogen": {"atoms": "S–O", "angstrom": 2.76}, "hydrogens_on_no_anion": 0, "oxygens_with_two_or_more_hydrogens": 1, "quench_ps": 13.8, "structure_from_learned_potential": {"lattice_angstrom": [[11.0, 0.0, 0.0], [-5.5, 9.526, 0.0], [0.0, 0.0, 25.777]], "sites_fractional": [["Mo", 0.1581, 0.6635, 0.0518], ["S", 0.8253, 0.3307, 0.9915], ["S", 0.8255, 0.3308, 0.1121], ["Mo", 0.3246, 0.9962, 0.0518], ["S", 0.9914, 0.664, 0.9917], ["S", 0.9916, 0.6636, 0.1122], ["Mo", 0.1579, 0.1635, 0.0516], ["S", 0.8256, 0.8306, 0.9913], ["S", 0.8245, 0.8309, 0.1121], ["Mo", 0.3242, 0.4971, 0.0514], ["S", 0.9914, 0.1637, 0.9913], ["S", 0.9912, 0.1639, 0.1119], ["Mo", 0.4917, 0.8307, 0.0513], ["S", 0.1578, 0.4974, 0.9914], ["S", 0.1581, 0.4971, 0.1119], ["Mo", 0.4917, 0.3303, 0.0518], ["S", 0.1568, 0.9954, 0.9919], ["S", 0.1581, 0.9972, 0.1121], ["Mo", 0.6583, 0.6639, 0.0514], ["S", 0.325, 0.3307, 0.9915], ["S", 0.3248, 0.3311, 0.1118], ["Mo", 0.8246, 0.9965, 0.0516], ["S", 0.4913, 0.6636, 0.9911], ["S", 0.4902, 0.6642, 0.1113], ["Mo", 0.6596, 0.1636, 0.052], ["S", 0.3244, 0.8301, 0.9913], ["S", 0.3252, 0.8301, 0.1119], ["Mo", 0.8254, 0.4969, 0.0518], ["S", 0.4933, 0.1635, 0.9923], ["S", 0.4919, 0.1635, 0.1121], ["Mo", 0.9906, 0.8297, 0.0521], ["S", 0.6586, 0.4967, 0.9914], ["S", 0.6585, 0.4968, 0.1118], ["Mo", 0.9916, 0.3306, 0.0517], ["S", 0.6589, 0.9973, 0.9913], ["S", 0.6583, 0.9966, 0.1119], ["O", 0.972, 0.6175, 0.5757], ["O", 0.7773, 0.1929, 0.6871], ["O", 0.5121, 0.4058, 0.807], ["Zr", 0.0902, 0.3224, 0.5249], ["O", 0.8758, 0.903, 0.526], ["O", 0.7961, 0.6488, 0.5193], ["O", 0.0896, 0.9677, 0.4385], ["Zr", 0.199, 0.1378, 0.8394], ["Zr", 0.3988, 0.5961, 0.4618], ["Zr", 0.7254, 0.8116, 0.6706], ["Zr", 0.4258, 0.313, 0.7415], ["O", 0.3927, 0.1689, 0.4733], ["O", 0.9502, 0.9398, 0.6445], ["Hf", 0.8583, 0.9151, 0.7945], ["Hf", 0.3886, 0.8836, 0.7625], ["O", 0.3112, 0.4456, 0.5185], ["O", 0.179, 0.3021, 0.8243], ["O", 0.612, 0.4774, 0.3493], ["O", 0.5429, 0.3556, 0.6746], ["Hf", 0.9357, 0.7685, 0.4633], ["O", 0.2882, 0.9418, 0.7096], ["Hf", 0.7666, 0.238, 0.4374], ["Zr", 0.8216, 0.4838, 0.351], ["O", 0.5195, 0.5029, 0.4374], ["Hf", 0.4836, 0.0516, 0.5178], ["O", 0.7081, 0.3782, 0.75], ["O", 0.6599, 0.2887, 0.3811], ["Zr", 0.7043, 0.8944, 0.4945], ["Zr", 0.1963, 0.086, 0.5047], ["O", 0.1268, 0.8602, 0.6334], ["O", 0.0647, 0.1538, 0.7146], ["O", 0.5474, 0.4122, 0.5714], ["Hf", 0.6619, 0.6652, 0.39], ["O", 0.5685, 0.7648, 0.431], ["O", 0.8522, 0.1127, 0.8002], ["O", 0.5685, 0.0766, 0.45], ["O", 0.6492, 0.012, 0.5379], ["O", 0.8255, 0.8506, 0.422], ["O", 0.9469, 0.2569, 0.5937], ["O", 0.7277, 0.8938, 0.736], ["O", 0.3258, 0.1425, 0.8924], ["Hf", 0.0409, 0.5938, 0.7711], ["Zr", 0.1174, 0.2285, 0.6402], ["Hf", 0.2449, 0.3346, 0.3506], ["Hf", 0.7557, 0.5021, 0.6825], ["O", 0.3293, 0.0856, 0.5624], ["O", 0.5535, 0.0695, 0.7784], ["O", 0.7776, 0.6592, 0.6286], ["O", 0.0234, 0.6416, 0.4643], ["Hf", 0.1539, 0.6959, 0.5275], ["O", 0.9806, 0.8716, 0.751], ["O", 0.3452, 0.2479, 0.3775], ["O", 0.2044, 0.7732, 0.7959], ["Hf", 0.7165, 0.125, 0.6137], ["O", 0.2685, 0.1266, 0.7666], ["O", 0.2125, 0.5547, 0.7547], ["Zr", 0.5572, 0.4918, 0.2714], ["Hf", 0.1091, 0.3337, 0.7588], ["Zr", 0.4645, 0.5384, 0.5787], ["O", 0.2124, 0.6485, 0.6377], ["O", 0.0937, 0.3905, 0.6776], ["O", 0.3549, 0.4269, 0.2899], ["O", 0.0941, 0.8601, 0.525], ["O", 0.3417, 0.8551, 0.554], ["O", 0.4106, 0.794, 0.6981], ["Hf", 0.1248, 0.9849, 0.6995], ["Hf", 0.9476, 0.8046, 0.5871], ["Zr", 0.3166, 0.8645, 0.6398], ["O", 0.7019, 0.9461, 0.6283], ["O", 0.0044, 0.0043, 0.8509], ["O", 0.1172, 0.2046, 0.4651], ["Hf", 0.3163, 0.5743, 0.6837], ["O", 0.8249, 0.6289, 0.4033], ["O", 0.955, 0.3762, 0.7803], ["O", 0.7186, 0.7375, 0.8275], ["O", 0.714, 0.3719, 0.4763], ["O", 0.7803, 0.5106, 0.2754], ["O", 0.5147, 0.6488, 0.6477], ["O", 0.9647, 0.5683, 0.6966], ["Hf", 0.9802, 0.0644, 0.4143], ["O", 0.2446, 0.4813, 0.3988], ["O", 0.6254, 0.6482, 0.2205], ["O", 0.0341, 0.6087, 0.3574], ["O", 0.4559, 0.75, 0.8076], ["O", 0.1181, 0.5071, 0.5561], ["O", 0.7912, 0.3957, 0.6204], ["Hf", 0.0805, 0.5252, 0.4153], ["O", 0.3232, 0.4123, 0.726], ["O", 0.9718, 0.358, 0.4733], ["O", 0.0517, 0.1706, 0.3503], ["O", 0.1278, 0.1723, 0.5634], ["Hf", 0.7474, 0.2163, 0.7583], ["O", 0.8182, 0.078, 0.4458], ["O", 0.504, 0.0622, 0.6367], ["Hf", 0.4597, 0.2171, 0.6144], ["O", 0.6292, 0.7057, 0.3177], ["O", 0.5359, 0.7005, 0.528], ["O", 0.2863, 0.425, 0.6203], ["O", 0.8944, 0.5888, 0.8165], ["O", 0.5127, 0.3278, 0.2277], ["O", 0.2729, 0.1699, 0.6564], ["O", 0.2558, 0.6581, 0.4677], ["O", 0.9059, 0.3578, 0.3803], ["O", 0.616, 0.2194, 0.5613], ["Zr", 0.0084, 0.4729, 0.6258], ["Zr", 0.7482, 0.4597, 0.546], ["Hf", 0.7096, 0.5653, 0.8005], ["O", 0.7058, 0.6213, 0.7277], ["Hf", 0.5156, 0.3175, 0.4185], ["H", 0.4232, 0.2557, 0.2155], ["H", 0.8375, 0.5315, 0.2448], ["H", 0.62, 0.6368, 0.1836], ["H", 0.6386, 0.7758, 0.2934], ["H", 0.3789, 0.6537, 0.8041], ["H", 0.8949, 0.1577, 0.8327], ["H", 0.4157, 0.1805, 0.9088], ["H", 0.544, 0.7488, 0.8115]]}, "structure_after_r2scan": {"lattice_angstrom": [[11.0, 0.0, 0.0], [-5.5, 9.526, 0.0], [0.0, 0.0, 25.777]], "sites_fractional": [["Mo", 0.1787, 0.6445, 0.0128], ["S", 0.8452, 0.3103, 0.9519], ["S", 0.8466, 0.3122, 0.0734], ["Mo", 0.3462, 0.9778, 0.013], ["S", 0.0122, 0.6451, 0.9523], ["S", 0.0112, 0.6423, 0.0736], ["Mo", 0.1781, 0.1434, 0.013], ["S", 0.8457, 0.8107, 0.9529], ["S", 0.843, 0.8091, 0.074], ["Mo", 0.3446, 0.4772, 0.0119], ["S", 0.0109, 0.1443, 0.9526], ["S", 0.0122, 0.1447, 0.0734], ["Mo", 0.5117, 0.8104, 0.0126], ["S", 0.1782, 0.4786, 0.9515], ["S", 0.1797, 0.478, 0.0731], ["Mo", 0.5123, 0.3098, 0.0122], ["S", 0.1761, 0.9738, 0.9537], ["S", 0.1788, 0.9775, 0.0738], ["Mo", 0.6778, 0.6438, 0.0123], ["S", 0.3447, 0.3091, 0.9515], ["S", 0.3459, 0.3111, 0.0726], ["Mo", 0.8451, 0.9765, 0.0133], ["S", 0.5114, 0.6445, 0.9515], ["S", 0.5107, 0.6428, 0.0728], ["Mo", 0.68, 0.1443, 0.0136], ["S", 0.3454, 0.8116, 0.952], ["S", 0.3456, 0.8107, 0.0733], ["Mo", 0.8454, 0.4774, 0.0123], ["S", 0.5153, 0.1431, 0.9531], ["S", 0.5126, 0.1449, 0.0738], ["Mo", 0.0103, 0.8095, 0.0139], ["S", 0.6789, 0.4777, 0.9509], ["S", 0.678, 0.477, 0.0727], ["Mo", 0.0127, 0.312, 0.0127], ["S", 0.6791, 0.9774, 0.9524], ["S", 0.6781, 0.9761, 0.0737], ["O", 0.9755, 0.632, 0.5917], ["O", 0.7735, 0.2038, 0.7036], ["O", 0.499, 0.3756, 0.8212], ["Zr", 0.0919, 0.3352, 0.5348], ["O", 0.8506, 0.9196, 0.5073], ["O", 0.7993, 0.6736, 0.5413], ["O", 0.087, 0.9713, 0.4517], ["Zr", 0.1957, 0.1352, 0.854], ["Zr", 0.3927, 0.6128, 0.4708], ["Zr", 0.7165, 0.8088, 0.6942], ["Zr", 0.4122, 0.3104, 0.7527], ["O", 0.3998, 0.1738, 0.4859], ["O", 0.9904, 0.9918, 0.646], ["Hf", 0.8289, 0.8993, 0.8098], ["Hf", 0.3728, 0.912, 0.7796], ["O", 0.3105, 0.4618, 0.5278], ["O", 0.1764, 0.3007, 0.8385], ["O", 0.6017, 0.48, 0.3608], ["O", 0.5489, 0.347, 0.6932], ["Hf", 0.918, 0.7796, 0.4749], ["O", 0.2971, 0.9798, 0.7213], ["Hf", 0.7619, 0.2491, 0.4498], ["Zr", 0.8092, 0.4918, 0.3647], ["O", 0.5075, 0.5179, 0.4469], ["Hf", 0.4818, 0.0651, 0.5375], ["O", 0.7295, 0.3929, 0.7683], ["O", 0.6452, 0.289, 0.3969], ["Zr", 0.6744, 0.9245, 0.4979], ["Zr", 0.1959, 0.0974, 0.5149], ["O", 0.1178, 0.8571, 0.6541], ["O", 0.0588, 0.1694, 0.725], ["O", 0.549, 0.4357, 0.5891], ["Hf", 0.6548, 0.6759, 0.3958], ["O", 0.5649, 0.778, 0.4361], ["O", 0.819, 0.0901, 0.8201], ["O", 0.5765, 0.0606, 0.4724], ["O", 0.6455, 0.0204, 0.5608], ["O", 0.8386, 0.8536, 0.4089], ["O", 0.9449, 0.268, 0.6074], ["O", 0.6638, 0.8524, 0.7606], ["O", 0.351, 0.0897, 0.8658], ["Hf", 0.0333, 0.5893, 0.7867], ["Zr", 0.1112, 0.2368, 0.6501], ["Hf", 0.2346, 0.3416, 0.3667], ["Hf", 0.7574, 0.5069, 0.7007], ["O", 0.326, 0.1033, 0.5764], ["O", 0.5502, 0.0909, 0.7927], ["O", 0.7902, 0.6822, 0.6532], ["O", 0.0102, 0.6528, 0.4811], ["Hf", 0.1486, 0.7087, 0.5411], ["O", 0.9198, 0.879, 0.7448], ["O", 0.3362, 0.2572, 0.3952], ["O", 0.1806, 0.7834, 0.8044], ["Hf", 0.7194, 0.1291, 0.631], ["O", 0.2378, 0.1312, 0.7772], ["O", 0.213, 0.5639, 0.7704], ["Zr", 0.5375, 0.4771, 0.2818], ["Hf", 0.1202, 0.345, 0.7722], ["Zr", 0.4605, 0.5602, 0.5891], ["O", 0.2167, 0.6612, 0.6483], ["O", 0.099, 0.4066, 0.6907], ["O", 0.3417, 0.4243, 0.3047], ["O", 0.081, 0.8771, 0.5406], ["O", 0.3333, 0.8692, 0.5687], ["O", 0.3936, 0.8083, 0.7167], ["Hf", 0.116, 0.0024, 0.7114], ["Hf", 0.9547, 0.8143, 0.6063], ["Zr", 0.315, 0.8777, 0.6566], ["O", 0.7231, 0.9623, 0.6529], ["O", 0.0045, 0.9864, 0.8525], ["O", 0.1138, 0.2134, 0.4748], ["Hf", 0.3148, 0.5893, 0.6973], ["O", 0.7914, 0.6127, 0.4243], ["O", 0.9589, 0.3699, 0.7967], ["O", 0.7213, 0.7221, 0.8463], ["O", 0.7087, 0.3803, 0.4919], ["O", 0.7719, 0.5171, 0.2883], ["O", 0.5132, 0.6659, 0.6607], ["O", 0.9674, 0.5747, 0.7122], ["Hf", 0.9707, 0.0624, 0.4247], ["O", 0.2311, 0.4946, 0.4114], ["O", 0.5887, 0.6019, 0.2203], ["O", 0.0183, 0.627, 0.3738], ["O", 0.4446, 0.7811, 0.8194], ["O", 0.1135, 0.5177, 0.567], ["O", 0.7945, 0.4142, 0.6347], ["Hf", 0.07, 0.5416, 0.4295], ["O", 0.3306, 0.4297, 0.7389], ["O", 0.9625, 0.3649, 0.4855], ["O", 0.0473, 0.1757, 0.3622], ["O", 0.1304, 0.1905, 0.5719], ["Hf", 0.7492, 0.2208, 0.7756], ["O", 0.8112, 0.0916, 0.446], ["O", 0.5021, 0.0691, 0.6452], ["Hf", 0.4599, 0.234, 0.6281], ["O", 0.6157, 0.6967, 0.3206], ["O", 0.5226, 0.7207, 0.5359], ["O", 0.2869, 0.4396, 0.6308], ["O", 0.8927, 0.5861, 0.8344], ["O", 0.4909, 0.2977, 0.2513], ["O", 0.2742, 0.1887, 0.6716], ["O", 0.248, 0.675, 0.4797], ["O", 0.8979, 0.3742, 0.3933], ["O", 0.6146, 0.2413, 0.5763], ["Zr", 0.0104, 0.4843, 0.6387], ["Zr", 0.7482, 0.4751, 0.5607], ["Hf", 0.6986, 0.5435, 0.8197], ["O", 0.6833, 0.6022, 0.7478], ["Hf", 0.5112, 0.3347, 0.4325], ["H", 0.4212, 0.2037, 0.2426], ["H", 0.8323, 0.5412, 0.2585], ["H", 0.5743, 0.575, 0.1844], ["H", 0.6331, 0.773, 0.2981], ["H", 0.3671, 0.6857, 0.8119], ["H", 0.885, 0.1473, 0.8468], ["H", 0.4425, 0.1708, 0.8604], ["H", 0.529, 0.795, 0.7987]]}, "definitions": "The barrier for holes is the channel's valence edge less the insulator's, and that for electrons is the insulator's conduction edge less the channel's. By our own rule, the glass's valence edge passes over one filled level for every 20 anions, which in oxides usually puts it 0.2 to 0.7 eV under the highest, and with nitrogen can put it further. Its conduction edge passes over up to as many empty levels that are spread over fewer than ten atoms.", "run_times": ["r²SCAN and HSE06 on the channel in our DFT code, 2 runs (3 to 12 atoms): 8 to 30 s each on 16 vCPUs (AMD EPYC, Intel Xeon).", "melt, quench and vibrations of the glass with PET-MAD, 6 runs (99 atoms): 1,323 to 3,395 s each on 4 vCPUs (AMD EPYC, Intel Xeon).", "r²SCAN relaxation of the glass in our DFT code, 6 runs (99 atoms): 97 to 280 s each on 16 vCPUs (AMD EPYC, Intel Xeon).", "levels of the glass in our DFT code, once with HSE06 and twice with dielectric-dependent PBE0, 6 runs (99 atoms): 339 to 911 s each on 16 vCPUs (AMD EPYC, Intel Xeon).", "melt and quench of the film with PET-MAD, 16 runs (117 atoms): 685 to 2,008 s each on 4 vCPUs (AMD EPYC, Intel Xeon).", "relaxation of the sheet on the film with PET-MAD and D3, 16 runs (153 atoms): 316 to 652 s each on 4 vCPUs (AMD EPYC, Intel Xeon).", "r²SCAN+rVV10 relaxation of the stack in our DFT code, 16 runs (153 atoms): 73 to 204 s each on 16 vCPUs (AMD EPYC, Intel Xeon)."]}